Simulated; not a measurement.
{"step": "Ti(N(CH3)2)2Cl2* → Ti(CH3NCH2)(N(CH3)2)Cl2* + H*", "covered_by": "CH3CH(CH2)CH3*, 4 in the cell, or 2.9 a nm²", "abbreviations": {"CH3CH(CH2)CH3": "isobutyl, C4H9"}, "face": "Al₃Ti(110)", "about": "Part of a network of reactions for the thermal atomic layer deposition of Al3Ti on itself. The slab was cut from the crystal at rev-vdW-DF2's lattice (a = 3.833, c = 8.610 Å), and is 8.1 Å thick, with its lowest 57% of atoms held and Al outermost. In rev-vdW-DF2 it had the lowest surface energy of 23 endings of 9 low-index faces that aren't polar, each in its smallest cell, at chemical potentials midway between those of the film's equilibria with its two neighbouring solids. In rev-vdW-DF2's tests of this slab with Cl, CO and an adatom, a finer k-mesh than the energies' moved an energy of adsorption by up to 0.03 eV (1.9%), a wider cell (where the site was the same) by 0.007 eV (0.5%), and more held layers by 0.07 eV (4.5%), where the percentages are of those energies' mean size.", "method": "Plane-wave PAW DFT in our DFT code. rev-vdW-DF2 made the structures and vibrations, from starts that learned potentials proposed, and r²SCAN+rVV10, optB88-vdW and RPBE are single points on those structures. optB88-vdW is close kin to rev-vdW-DF2, so their agreement shows little. RPBE has no dispersion, so it binds large fragments too weakly, to the slab and to each other. A star marks what is adsorbed. Energies are electronic, with no zero-point energy unless they say so. PET-MAD ran with D3 dispersion. The slab is Al66Ti18, with its lowest 48 atoms held, in a cell of 1.40 nm² by 27.5 Å, with a dipole correction. Its k-mesh is 2×2 shifted for structures and 3×3 shifted for energies, which are extrapolated from a Gaussian smearing of 0.2 eV. Each energy had a search for lower electronic states. rev-vdW-DF2's also tested for a magnet, and the other methods have spin only where it found one. In a bond or a structure the slab's atoms are marked (s) and the layer's (l), and z is from the slab's highest atom under the layer alone. Atoms count as bonded within 1.22 times the sum of their covalent radii plus 0.1 Å, and hollows of different stacking aren't told apart. Wavenumbers are with the slab held still, so by the reduced mass the stretch of a bond to one of its atoms is too low, by up to about half where that atom is much the lighter. The layer is held still too, so the stretch of a heavy atom's bond to one of its light atoms can be several times too low. The layer's copies are spectators, and whatever the equation names is added to them. Every structure has that same count, which stay whole on the slab but are arranged anew, and its energy is taken against the layer alone, as its own search arranged it, which needn't be the lowest way. What is added can squeeze the spectators into the rest of a small cell, which can cost more than on a wide face at this coverage. Only a metal atom that is added, bare or in a complex, may bond to spectators, and not if one of its ligands is their like. Any other bond to one counts as another species, and so as another step. Whether such a layer would form, or last at a process's temperature, isn't tested here. Each reactant and product is at its lowest found, in a cell of its own with the whole layer. But Ti(N(CH3)2)2Cl2* was sought by landing the free molecule, so a lower form may lie behind a barrier. A path may pass through such a form, and the values still count from the given one.", "the_layer_alone_in_rev-vdW-DF2": {"copies_by_their_bonds": {"C to 1 Al": 4}}, "search": "The learned potential PET-MAD began 18 scans and 40 guesses with the bonds half made, tried tops in 112 further arrangements of the spectators, and refined the lowest. DFT tried 2 of its lowest paths, and a lower one may exist. Moves between sites, of the spectators too, are taken to be faster than the step.", "known_errors": ["Against 15 barriers of small molecules on Ru, Rh, Ir and NiAl, derived from measurements (three are those of functionals that match molecular beams, one of them RPBE), the mean absolute error was 0.41 eV (46% of the mean size) in rev-vdW-DF2, 0.50 (55%) in r²SCAN+rVV10, 0.35 (39%) in optB88-vdW and 0.16 (18%) in RPBE. On average rev-vdW-DF2 put the 7 from the gas 0.56 eV (77%) too low, the 5 splittings on the surface 0.29 eV (31%) too low and the 3 recombinations 0.28 eV (22%) too high. In rev-vdW-DF2, 29 differences between them of over 0.2 eV (0.87 on average) were 58% off, and 86% had the right sign. So rev-vdW-DF2 missed our pass mark (0.2 eV and 25%, with differences under 50% off and 85% right in sign). RPBE met it. Trends between faces are barely tested. No measured case had a halogen, a precursor or a large ligand, or was on Mo or a silicide.", "In all 26 whole reactions that were checked against tabulated enthalpies (of metal halides, carbonyls and RuO₄), all four methods put the way from the gaseous precursor to the film too far uphill, by a mean 1.6 to 1.9 eV a molecule (47% to 57% of the mean size). Their spread doesn't show this error, and how it's shared among the steps is unknown.", "That check is of clean faces. Among spectators only two values were checked, water's binding among O on Ru and CO's barrier to burning among O on Rh (with 0.44 of a layer, against the measured 0.5), and the mean absolute error was 0.18 eV (20% of the mean size) in rev-vdW-DF2, 0.33 (37%) in r²SCAN+rVV10, 0.18 (21%) in optB88-vdW and 0.27 (30%) in RPBE. These are too few for a pass.", "A lower arrangement may exist. A fragment that is no step's reactant has seldom had such a start.", "Of 161 random states and tops on covered faces, a search twice as long from another seed found one lower by over 0.1 eV for 29 (18%), by 1.12 eV at most, and only a higher one for 25. It found one for 1 of the 2 that had none.", "In 14 random cases with no spin in the narrower cells, VASP's r²SCAN+rVV10 gave the saddles' heights over their two ends within 0.008 eV of this program's on average (1.0% of their mean size), and 0.04 eV at worst."], "outcome": "The top is a saddle that was converged on DFT's forces, with a negative curvature along its mode. DFT relaxations from its two sides gave the structures before and after it. Those could stop at 0.05 eV/Å, so either may be a shelf and no true minimum.", "top_above_the_reactants_eV": {"covered": {"rev-vdW-DF2": 1.56, "r²SCAN+rVV10": 1.63, "optB88-vdW": 1.62, "RPBE": 1.42, "range": "0.21 eV, 13% of their mean size (0.07 eV without RPBE)"}, "clean": {"rev-vdW-DF2": 1.61, "r²SCAN+rVV10": 1.68, "optB88-vdW": 1.67, "RPBE": 1.71}}, "top_above_the_free_molecule_eV": {"covered": {"rev-vdW-DF2": 0.46, "r²SCAN+rVV10": 0.29, "optB88-vdW": 0.36, "RPBE": 3.8, "range": "3.51 eV, 286% of their mean size (0.17 eV without RPBE)", "signs": "agree"}, "clean": {"rev-vdW-DF2": -0.57, "r²SCAN+rVV10": -0.63, "optB88-vdW": -0.56, "RPBE": 1.54}}, "rise_of_the_top_from_the_clean_face_eV": {"rev-vdW-DF2": 1.03, "r²SCAN+rVV10": 0.92, "optB88-vdW": 0.92, "RPBE": 2.26, "range": "1.34 eV, 104% of their mean size (0.11 eV without RPBE)", "signs": "agree"}, "entrance": {"about": "A rough estimate of what it costs to get through the layer. PET-MAD pressed the molecule through the layer onto the slab and lifted it off in several ways, and DFT relaxed only the highest point of the lowest one or two, with the height of its centre held and springs that keep its bonds from stretching far, which can raise it. A point whose layer then moved by over 0.8 Å is passed over, so the easiest way in may be lower. It lay 2.4 Å from the slab. That is no saddle, it includes any rearranging of the layer, and the factor has no entropy. In rev-vdW-DF2 it takes 0.9 eV/Å to hold it there, so it's on a steep slope, and the top lies elsewhere. The layer moved by up to 0.6 Å in that relaxation, so a point further in may lie higher.", "above_the_free_molecule_eV": {"r²SCAN+rVV10": 0.14, "optB88-vdW": 0.01, "RPBE": 3.11, "signs": "too near zero to tell"}, "°C": [200, 300, 400], "log10_Boltzmann_factor": {"rev-vdW-DF2": [-2.9, -2.4, -2.0], "r²SCAN+rVV10": [-1.5, -1.2, -1.1], "optB88-vdW": [-0.2, -0.1, -0.1], "RPBE": [-33.1, -27.3, -23.3], "range": [32.9, 27.2, 23.2], "range_without_RPBE": [2.7, 2.3, 1.9]}}, "rates": {"about": "By transition-state theory, at kT/h over the highest in free energy of the top and the two sides, with no tunnelling, diffusion or count of equivalent paths. Where two fragments meet, a constant is per site, and is to be multiplied by both coverages. The adsorbate's atoms vibrate harmonically on a rigid slab, with imaginary modes and those under 50 cm⁻¹ raised to that, which understates the entropy of what is loosely bound. They leave out the layer's own vibrations and the entropy of its arrangements. The products apart have no energy here, so no rise to them is counted.", "°C": [200, 300, 400], "forward": {"rev-vdW-DF2_zero_point_change_to_the_top_eV": -0.22, "rev-vdW-DF2_prefactor_over_the_top_at_300_°C_per_s": "7.7e+12", "log10_rate_constant_per_s": {"rev-vdW-DF2": [-1.4, 1.2, 3.0], "r²SCAN+rVV10": [-2.2, 0.5, 2.4], "optB88-vdW": [-2.1, 0.6, 2.5], "RPBE": [0.1, 2.4, 4.0], "range": [2.3, 1.9, 1.6], "range_without_RPBE": [0.8, 0.7, 0.6]}}, "from_the_gas": {"about": "Of an ideal gas that is trapped at every collision, and then either leaves or takes this step, on 15 sites a nm². It assumes a free way to where the path begins, which may be a ready hole in the layer, so the real chance may be orders of magnitude lower, as by the entrance's factor.", "collisions_per_site_and_s_at_10_Pa": [5600.0, 5100.0, 4700.0], "log10_chance_per_collision_if_the_way_in_is_free": {"rev-vdW-DF2": [-13.8, -13.0, -12.4], "r²SCAN+rVV10": [-12.0, -11.5, -11.2], "optB88-vdW": [-12.7, -12.1, -11.7], "RPBE": [-49.4, -42.4, -37.4], "range": [37.4, 30.9, 26.2], "range_without_RPBE": [1.8, 1.5, 1.2]}}}, "in_rev-vdW-DF2": {"apart": {"Ti(N(CH3)2)2Cl2*": "Ti to 4 Al and 1 Ti; N to 1 Al (×2); Cl to 1 Al (×2)"}, "along_the_path": {"before": {"eV_against_the_top_on_the_structures_mesh": -1.39, "parting_C2–H4_Å": 1.1, "bonded": "Ti to 4 Al and 1 Ti; N to 1 Al (×2); Cl to 1 Al (×2)"}, "top": {"eV_against_the_top_on_the_structures_mesh": 0.0, "parting_C2–H4_Å": 1.57, "bonded": "Ti to 4 Al and 1 Ti; C to 1 Al; H to 2 Al; N to 1 Al (×2); Cl to 1 Al (×2)"}, "after": {"eV_against_the_top_on_the_structures_mesh": -1.38, "parting_C2–H4_Å": 2.86, "bonded": "Ti to 4 Al and 1 Ti; C to 2 Al; H to 2 Al and 1 Ti; N to 1 Al (×2); Cl to 1 Al (×2)"}}, "at_the_top": {"bonds_to_the_slab_Å": {"Ti1–Ti(s)": [2.75], "Ti1–Al(s)": [2.86, 2.93, 2.94, 3.08], "C2–Al(s)": [2.23], "H4–Al(s)": [1.81, 2.01], "N6–Al(s)": [1.99], "N15–Al(s)": [1.97], "Cl20–Al(s)": [2.38], "Cl21–Al(s)": [2.46]}, "own_bonds_Å": {"Ti1–N6": 2.21, "C2–N6": 1.47, "N6–C7": 1.49, "Ti1–N15": 2.25, "C11–N15": 1.47, "N15–C16": 1.48, "Ti1–Cl20": 2.39, "Ti1–Cl21": 2.34}, "bader_charge_e": "not given, as its basins were doubtful", "work_function_eV": {"the_layer_alone": 4.42, "with_it": 4.01}, "wavenumbers_cm-1": "1355i 86 103 114 120 131 145 169 185 188 208 215 230 236 256 268 293 298 321 331 344 358 372 435 458 527 552 646 790 899 910 990 1022 1055 1074 1093 1097 1114 1128 1177 1199 1271 1387 1388 1407 1414 1422 1436 1436 1445 1446 1451 2879 2888 2891 2893 2938 2940 2951 2969 3013 3043 3098", "to_the_nearest_spectators_Å": ["H17–H(l) 2.16", "H19–H(l) 2.38", "Cl20–H(l) 2.52"], "structure_Å": "Ti1 0.00 0.00 1.19; C2 3.00 1.20 1.41; H3 3.62 1.97 1.91; H4 3.48 0.48 0.10; H5 3.29 0.24 1.87; N6 1.57 1.49 1.60; C7 1.49 2.21 2.90; H8 1.87 1.56 3.70; H9 2.12 3.12 2.87; H10 0.47 2.51 3.14; C11 -2.71 -1.11 2.35; H12 -2.52 -0.69 3.36; H13 -3.44 -1.93 2.46; H14 -3.17 -0.32 1.73; N15 -1.46 -1.61 1.76; C16 -1.10 -2.80 2.56; H17 -0.26 -3.35 2.11; H18 -0.81 -2.52 3.59; H19 -1.96 -3.49 2.61; Cl20 -1.45 1.71 2.02; Cl21 1.55 -1.55 2.01; Ti(s) -0.19 -0.01 -1.55; Al(s) -1.57 -2.08 -0.15; Al(s) 1.14 2.22 -0.20; Al(s) 1.21 -2.21 -0.33; Al(s) -1.61 2.16 -0.30; Al(s) 3.86 2.19 -0.38; Al(s) 2.50 -0.10 -1.55; H(l) -0.12 -5.50 1.98; H(l) -2.46 -5.68 3.40; H(l) -3.62 1.16 3.18"}}, "notes": ["In RPBE the reactant lies above the free molecule at this structure, so barriers and rates from that state mean little there."], "run_times": ["a search for a fragment's layers with the learned potential PET-MAD (214 atoms): 10,254 s on 16 vCPUs (AMD EPYC).", "anneals by molecular dynamics, and relaxations with a learned potential, and not DFT (136 atoms): 94 s on one shared H100.", "relaxations with a learned potential, and not DFT (136 atoms): 2 s on one shared H100.", "rev-vdW-DF2 relaxation of a slab in our DFT code, 5 runs (136 atoms): 94 to 437 s each on 16 vCPUs (AMD EPYC, Intel Xeon).", "rev-vdW-DF2 single point on a slab in our DFT code, with a search for lower electronic states, 3 runs (136 to 157 atoms): 35 to 391 s each on 16 vCPUs (AMD EPYC, Intel Xeon).", "a search for a fragment's poses with the learned potential PET-MAD (105 atoms): 1,803 s on 16 vCPUs (Intel Xeon).", "a search for a step's saddles with the learned potential PET-MAD, 2 runs (105 to 157 atoms): 1,173 to 2,958 s each on 16 vCPUs (Intel Xeon).", "a search for a fragment's poses among spectators with the learned potential PET-MAD (157 atoms): 2,258 s on 16 vCPUs (Intel Xeon).", "rev-vdW-DF2 search for a saddle and its ends in our DFT code, with the learned potential PET-MAD choosing the steps (157 atoms): 1,201 s on 16 vCPUs (AMD EPYC).", "r²SCAN+rVV10 single point on a slab in our DFT code, with a search for lower electronic states, 2 runs (136 to 157 atoms): 108 to 417 s each on 16 vCPUs (AMD EPYC, Intel Xeon).", "optB88-vdW single point on a slab in our DFT code, with a search for lower electronic states, 2 runs (136 to 157 atoms): 45 to 235 s each on 16 vCPUs (AMD EPYC, Intel Xeon).", "RPBE single point on a slab in our DFT code, with a search for lower electronic states, 2 runs (136 to 157 atoms): 49 to 112 s each on 16 vCPUs (AMD EPYC, Intel Xeon).", "rev-vdW-DF2 force constants of an adsorbate by finite differences in our DFT code, 4 runs (157 atoms): 678 to 851 s each on 16 vCPUs (AMD EPYC, Intel Xeon)."]}